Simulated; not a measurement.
{"formula": "ZnMo2O7", "space_group": "P2_1", "property": "point defect", "of": {"defect": "interstitial O"}, "method": {"name": "r²SCAN supercell at one k-point, searched from several starting structures in PBEsol, corrected for its size, and set against HSE06's band edges", "program": "VASP 6.6.1, with our DFT code for the band edges and the permittivity, and pydefect 0.10.1 for the correction"}, "notes": ["Charges from +4 to −2 were calculated, in a supercell of 60 atoms whose images lie 9.8 Å apart. There, at one mean-value k-point, away from Γ, VASP relaxed 22 defect structures with PBEsol, and then, with r²SCAN, the best at each charge that the defect held. A relaxation stops, often at its first step in the second functional, once it is predicted to gain under 4 meV more in the first or 8 meV in the second, and that gain is counted. One that runs out of steps may have up to 50 meV left. The size correction (after Kumagai and Oba) uses a static permittivity of 6.3 to 8.3 by axis.", "Each charge's spin was chosen at a k-point that splits degenerate levels, and in PBEsol unless another came close there, so a higher one may be the true one. Only its likeliest places were calculated, so a lower one may have been missed. Only the nearest neighbours are listed, so longer bonds may be left out.", "The remaining notes are on the crystal's structure and ground state.", "In a wide-gap oxide of Ti, V, Nb, Ta, Mo or W, the gap in r²SCAN is typically 0 to 15% below the measured edge of absorption, by our tests."], "caution": "Some of these results are doubtful; see the notes after them.", "structure": {"cell": {"a": 5.303, "b": 8.843, "c": 7.757, "beta": 84.76}, "sites": [["Zn", "2a", 0.148, 0, 0.3988], ["Mo", "2a", 0.3249, 0.4749, 0.8893], ["Mo", "2a", 0.3853, 0.6155, 0.3385], ["O", "2a", 0.0248, 0.5058, 0.8195], ["O", "2a", 0.1965, 0.4894, 0.4658], ["O", "2a", 0.2543, 0.7882, 0.409], ["O", "2a", 0.3099, 0.0889, 0.5983], ["O", "2a", 0.4023, 0.2853, 0.8654], ["O", "2a", 0.3266, 0.5333, 0.1191], ["O", "2a", 0.4558, 0.0772, 0.244]], "relaxed_in": "r²SCAN", "starting_structure": "a calculated one from the Alexandria database"}, "values": {"stable_charges": null, "transition_levels": null, "formation_energy_with_fermi_level_at_valence_band_top_eV": null, "formation_energy_with_fermi_level_in_mid_gap_eV": null}, "ground_state": {"method": "r²SCAN", "program": "our DFT code", "energy_above_hull_meV_per_atom": 52, "magnetic_order": "none"}, "notes_on_the_results": {"notes": ["The band edges are HSE06's, by our DFT code, 4.9 eV apart. Aligned by the mean electrostatic potential, HSE06's valence-band top lies 0.84 eV below r²SCAN's, and its conduction-band bottom 0.35 eV above r²SCAN's, whose gap is 3.66 eV with the supercell's settings. Unless it is said below, a deep level stays put while those edges move, so its depth changes by that edge's shift.", "The defect's levels aren't settled, since at a charge of +4, +3, +2 and −2 the whole cell rearranged. Started from the same rearrangement, the perfect supercell gains nothing that matters in PBEsol, so the rearrangement is the defect's own, and reaches too far for this cell.", "The study goes on without counting those runs of the defect, so none of the numbers below is settled. That leaves no calculated state at a charge of +4, +3 and −2, though one there may be stable. It may lie far lower, so any formation energy below may be far too high, and any charge beyond those that were calculated is a guess. As the Fermi level rises through the gap, the defect's charge goes from +2 to +1, then 0. (+2/+1) lies 0.54 eV above the valence-band top and 4.31 eV below the conduction-band bottom. (+1/0) lies 1.73 eV above the valence-band top and 3.12 eV below the conduction-band bottom.", "At a charge of 0, it has 1 O at 1.47 Å. At a charge of +1, with one unpaired electron and 96% of the atoms' spin on two O, it has 1 O at 1.34 Å. At a charge of +2, it has 1 O at 1.24 Å, and one Mo atom has moved 0.7 Å away from it.", "Formation energy, not settled: 2.36 eV with the Fermi level in mid-gap (0.09 eV at the valence-band top and 2.36 eV at the conduction-band bottom), under the conditions of growth that favour the defect most, with a chemical potential, counted from the element at 0 K, of −1.10 eV for O, in equilibrium with O₂ gas at 1000 K and 1 bar. Under the conditions that favour it least, it costs 0.12 eV more. These energies put the crystal 52 meV per atom above its competing phases of other formulas, so it is taken as level with them, which narrows the chemical potentials' range or fixes them.", "At a charge of +1 the defect can capture an electron from the conduction-band bottom, which frees 3.12 eV. Its luminescence isn't settled, since its levels aren't, so these numbers are only for information. The atoms then rearrange, by 16.9 amu^½ Å in mass-weighted distance, and give 1.88 eV to phonons, so the emission peaks at 1.24 eV. Of that relaxation, 0.29 eV is the correction for the cell's size, mostly for the ions' polarisation beyond it. The motion and its forces are only those within the cell. An atom moves by 1.5 Å or more, so that distance is too long if a like site lies nearer. By the forces that set off that motion, the phonons' mean energy is 41 meV, and so the Huang–Rhys factor is 46. That makes the band 0.65 eV wide at half its height in the cold, and 0.80 eV at 300 K. The two states' parabolas cross 0.20 eV up, which is the classical barrier to capture without light. Any error in HSE06's gap passes into these energies.", "At a charge of +4, +3, +2 and −2 at least one starting structure didn't settle, or rearranged the whole cell, and is left out.", "These further numbers aren't settled. States at a charge of +2 and −2 aren't counted, since the whole cell rearranged. If they are counted, then by r²SCAN's own states, at +2, +1, 0 and −2, (+2/0) lies 1.92 eV above the valence-band top, and (0/−2) lies 1.73 eV below the conduction-band bottom.", "The remaining notes are on the crystal's structure and ground state.", "The crystal's relaxation moved far from the starting structure."], "on_the_method": {"known_error": "This sort of defect wasn't checked systematically, but donors' levels deeper than 0.1 eV were 0.4 eV from measured ones on average, and anion vacancies' 0.6 eV; formation energies were 0.5 eV off for Schottky and Frenkel pairs, nearly all in halides, and a like calculation of neutral oxygen vacancies was 0.8 eV off."}}, "run_times": {"this_property": ["Our DFT code, r²SCAN single point (20 atoms, 36 k-points): 18 s on 4 vCPUs (AMD EPYC).", "Our DFT code, HSE06 single point with band energies (20 atoms, 20 k-points, bands at 4 k-points): 2.8 min on 16 vCPUs (Intel Xeon).", "Our DFT code, r²SCAN single point with band energies (20 atoms, 60 k-points, bands at 4 k-points): 26 s on 4 vCPUs (AMD EPYC).", "Our DFT code, r²SCAN DFPT Γ-point phonons, permittivity and Born charges with their ground state (20 atoms, 36 k-points, further k-points of its own for the field's response): 78 s on 16 vCPUs (AMD EPYC).", "pydefect, finite-size charge corrections, 22 runs: 2 to 3 s each on 4 vCPUs, summing to 53 s.", "Its runs, timed or not, include those on the perfect crystal, and any on an element, but not those behind its hull of competing phases."]}}